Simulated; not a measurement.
{"formula": "Ag4Te2S", "space_group": "C2/m", "property": "relaxed structure and formation energy", "method": {"name": "r²SCAN", "program": "dft", "known_error": "On compounds other than oxides and halides in our tests, it missed measured formation enthalpies by 0.06 eV per atom and volumes by 1.6% on average. Its competing phases and elements may have used any of our builds. Put on one zero, their energies agreed within 0.13 meV per atom in nine of ten, but about one magnetic run in fifty ended in another state."}, "notes": ["A learned potential took the relaxation's first steps, and DFT finished it. No distortion of lower symmetry was looked for, except any that an order of spins or orbitals brings, so the crystal may be unstable against one.", "The values with spin–orbit coupling rest on a further run, with no atom moved. All the others leave it out.", "The hull is built from a list of measured and predicted phases of these elements, in the same method. Most of those were relaxed by a learned potential and then loosely by DFT, which in a few left the potential's cell as it was.", "In our tests the cohesive energies of 22 transition metals missed by 0.4 eV per atom on average, and a compound carries its elements' errors in proportion.", "The states at the Fermi level are averaged over about 0.1 eV.", "A label such as Ag1 counts that element's sites, in the structure's order.", "The formation energy is relative to fcc Ag, trigonal Te and orthorhombic S₈.", "Our list of phases has no other structure of this formula, so none was compared.", "r²SCAN puts Cu's and Ag's filled d levels too high, so such a compound's gap is typically 0.6 to 1.1 eV too narrow, and can close."], "structure": {"cell": {"a": 12.354, "b": 4.41, "c": 7.19, "beta": 123.67}, "sites": [["Ag", "4i", 0.1596, 0, 0.876], ["Ag", "4i", 0.3627, 0, 0.7986], ["Te", "4i", 0.3609, 0, 0.3931], ["S", "2a", 0, 0, 0]], "relaxed_in": "r²SCAN", "before_relaxation": {"source": "a calculated one from the Alexandria database", "space_group": "C2/m", "cell": {"a": 12.474, "b": 4.392, "c": 7.275, "beta": 123.92}, "sites": [["Ag", "4i", 0.1576, 0, 0.8761], ["Ag", "4i", 0.3595, 0, 0.7936], ["Te", "4i", 0.3597, 0, 0.3914], ["S", "2a", 0, 0, 0]]}}, "values": {"formation_energy_eV_per_atom": -0.053, "energy_above_hull_meV_per_atom": 47, "cohesive_energy_eV_per_atom": 2.76, "band_gap_eV": 0.0, "states_at_fermi_level_per_eV_per_atom": 0.16, "unenhanced_sommerfeld_coefficient_mJ_per_K2_per_mol_of_atoms": 0.38, "density_g_per_cm3": 7.32, "volume_Å3_per_atom": 23.29, "magnetic_order": "none", "formation_energy_with_spin_orbit_eV_per_atom": -0.049, "band_gap_with_spin_orbit_eV": 0.0, "states_at_fermi_level_with_spin_orbit_per_eV_per_atom": 0.16, "dimensions_of_bonding": 3, "is_polar": false, "nearest_neighbours_Å": {"Ag–S": 2.58, "Ag–Te": 2.85}, "neighbours": {"Ag1": "1 S at 2.58 Å, 3 Te (2 at 2.85 and 1 at 3.12 Å) and 3 Ag (1 at 2.86 and 2 at 2.93 Å) [AgSTe₃, with angles of 81, 101, 116 and 121°]", "Ag2": "2 S at 2.67 Å, 2 Ag at 2.86 and 3.00 Å and 3 Te (1 at 2.90 and 2 at 3.19 Å)", "Te": "6 Ag at 2.85 to 3.19 Å and 1 Te at 2.88 Å", "S": "6 Ag (2 at 2.58 and 4 at 2.67 Å)"}, "lowest_mixture_of_other_formulas": [{"formula": "Ag2Te", "space_group": "P2_1/c", "share_of_atoms": 0.714, "formation_energy_eV_per_atom": -0.103, "structure_is_from": "our own calculations"}, {"formula": "Ag2TeS3", "space_group": "Cc", "share_of_atoms": 0.286, "formation_energy_eV_per_atom": -0.09, "structure_is_from": "the Materials Project"}], "energy_above_that_mixture_meV_per_atom": 47}, "notes_on_the_results": {"notes": ["Through its 3 Te and 1 S, Ag1 shares edges with 5 Ag, and corners with 10 Ag (Ag–S/Te–Ag 101 to 180°). Through its 3 Te and 2 S, Ag2 shares edges with 8 Ag, and corners with 9 Ag (Ag–S/Te–Ag 101 to 180°).", "The relaxed crystal is itself among the listed phases, one from Alexandria.", "No lower state came from starting with parallel spins.", "It has no gap, as the valence and conduction bands overlap, by at least 0.41 eV.", "With spin–orbit coupling it has no gap, as the valence and conduction bands overlap by at least 0.35 eV. Without it there is none, as they overlap by at least 0.41 eV. The two overlaps come from different k-points, so a change in them needn't all be the coupling's."]}, "run_times": {"relaxation_and_ground_state": ["The learned potential PET-MAD, first guess at the structure, which DFT may not use (7 atoms): 12 s on 4 vCPUs (Intel Xeon).", "r²SCAN single point, 4 runs (7 atoms): from 10 s (60 k-points, spin-polarised) to 32 s (192 k-points, spin-polarised, light settings) on 4 vCPUs, summing to 79 s.", "r²SCAN single point (7 atoms, 576 k-points): 11 s on 16 vCPUs (AMD EPYC).", "r²SCAN relaxation (7 atoms, 240 k-points, 6 steps): 13 s on 16 vCPUs (AMD EPYC).", "r²SCAN single point with band energies, 2 runs (7 atoms, 288 k-points): 15 s (bands at 362 k-points) and 25 s (bands at 1,217 k-points) on 16 vCPUs (AMD EPYC).", "r²SCAN single point with band energies, 2 runs (7 atoms, 288 k-points): 13 s (bands at 30 k-points) and 18 s (bands at 48 k-points) on 4 vCPUs (AMD EPYC).", "r²SCAN single point with density of states (7 atoms, 135 k-points, 1,080-point k-mesh for the density of states): 10 s on 16 vCPUs (AMD EPYC).", "r²SCAN+SOC single point with density of states (7 atoms, 135 k-points, 1,080-point k-mesh for the density of states): 32 s on 16 vCPUs (AMD EPYC).", "r²SCAN+SOC single point with band energies (7 atoms, 135 k-points, bands at 14 k-points): 11 s on 16 vCPUs (AMD EPYC).", "Together these used 39 vCPU-minutes."]}}